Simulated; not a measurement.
{"series": "Guests on Ta's site in LiTaO3 (R3c)", "what_changes": "the guest", "about": "These values are gathered from the members' own records, and the series may have further members that aren't given here. A pair of members is compared in the methods that have both. The methods disagree on it if two put it in opposite orders, each by more than any stated margin, and it's otherwise too close to tell if one is within that margin. Signs are counted likewise. A percentage is null where the mean size is within the margin. Agreement between methods doesn't show that they're right.", "quantities": [{"quantity": "the donor level, at which it stops being positive, in eV below the conduction-band bottom", "methods_and_checks": ["Each member is one guest atom in a supercell at one k-point, corrected for the cell's size, and usually by a larger cell in r²SCAN, which in narrow gaps has four. With VASP its structures were searched for in PBEsol and relaxed in r²SCAN, with rVV10 where that is named. The hybrids HSE06 and DD-RSH-CAM, in our DFT code, start mainly from those and from each other's, and r²SCAN's levels are set against HSE06's band edges, so the three aren't independent. Spin–orbit coupling is left out. Where an element has several sites, members may be on different ones. A value that isn't settled is left out, and the members' own records have further doubts. On 104 measured levels r²SCAN was 14% of the gap off on average, which passed our mark. It missed on 3d metals on a site and in Ge. On 105 measured levels HSE06 was 13% of the gap off on average, which passed our mark. It missed on 3d metals on a site, on interstitials and in Ge. On 98 measured levels DD-RSH-CAM was 16% of the gap off on average, which passed our mark. It missed on 3d metals on a site, on interstitials, in Ge, on single acceptors, on interstitial hydrogen and on 3d metals. The tests of the method as it's run here weren't blind: the calculation, and our rules for which values count, were refined after results on those cases had been seen, though nothing was fitted to them. In earlier blind tests against measurement, all three passed our mark on hydrogen and missed it on single donors, and r²SCAN passed it on 3d metals and missed it on single acceptors. A level in the gap is never negative, so the tally of signs says nothing here."], "members": [{"member": "Be", "r²SCAN": 3.48, "HSE06": 3.38, "DD-RSH-CAM": 3.8}, {"member": "C", "note": "It is (+3/−1) in each method.", "r²SCAN": 3.75, "HSE06": 3.62, "DD-RSH-CAM": 3.93}, {"member": "Na", "note": "None is counted, though there may be one, in r²SCAN. It isn't settled in HSE06 and DD-RSH-CAM."}, {"member": "Mg", "r²SCAN": 4.23, "HSE06": 4.09, "DD-RSH-CAM": 4.47}, {"member": "Si", "note": "It is (+3/−1) in r²SCAN and HSE06. It is (+2/−1) in DD-RSH-CAM.", "r²SCAN": 3.99, "HSE06": 3.81, "DD-RSH-CAM": 4.0}, {"member": "P", "note": "It is (+2/0) in each method.", "r²SCAN": 3.7, "HSE06": 3.54, "DD-RSH-CAM": 3.82}, {"member": "Ca", "note": "It is (+1/−2) in r²SCAN and DD-RSH-CAM. It is (+1/−3) in HSE06. It rests on a trapped carrier's orbital in r²SCAN.", "r²SCAN": 4.03, "HSE06": 3.83, "DD-RSH-CAM": 4.13}, {"member": "V", "note": "It is (+2/0) in r²SCAN and HSE06. It isn't settled in DD-RSH-CAM.", "r²SCAN": 4.3, "HSE06": 4.1}, {"member": "Mn", "note": "It isn't settled in DD-RSH-CAM.", "r²SCAN": 4.29, "HSE06": 4.32}, {"member": "Fe", "note": "It is (+3/0) in r²SCAN and HSE06. It has no larger supercell.", "r²SCAN": 4.31, "HSE06": 4.16, "DD-RSH-CAM": 4.38}, {"member": "Co", "note": "It is (+4/−2) in HSE06. It isn't settled in DD-RSH-CAM. It has no larger supercell. It was also given starting structures that our other runs suggested, which other members may have lacked.", "r²SCAN": 4.02, "HSE06": 3.97}, {"member": "Ni", "note": "It is (+1/−1) in r²SCAN and HSE06. It isn't settled in DD-RSH-CAM.", "r²SCAN": 4.11, "HSE06": 3.89}, {"member": "Cu", "note": "It is (+1/−2) in r²SCAN and HSE06. It is (+2/−2) in DD-RSH-CAM. HSE06 isn't given the part of the larger supercell's change that it has already gained. It was also given starting structures that our other runs suggested, which other members may have lacked.", "r²SCAN": 4.0, "HSE06": 3.84, "DD-RSH-CAM": 4.12}, {"member": "Ga", "note": "It is (+2/−2) in each method. It was also given starting structures that our other runs suggested, which other members may have lacked.", "r²SCAN": 4.08, "HSE06": 3.91, "DD-RSH-CAM": 4.19}, {"member": "Ge", "note": "It is (+3/−1) in r²SCAN. It isn't settled in HSE06 and DD-RSH-CAM.", "r²SCAN": 4.31}, {"member": "As", "note": "It rests on a trapped carrier's orbital in r²SCAN.", "r²SCAN": 4.24, "HSE06": 4.54, "DD-RSH-CAM": 4.6}, {"member": "Sr", "note": "It is (+1/−3) in HSE06 and DD-RSH-CAM. It isn't settled in r²SCAN.", "HSE06": 3.65, "DD-RSH-CAM": 3.95}, {"member": "Y", "note": "It is (+2/−1) in r²SCAN and DD-RSH-CAM. It is (+2/−2) in HSE06. It rests on a trapped carrier's orbital in r²SCAN.", "r²SCAN": 4.29, "HSE06": 4.1, "DD-RSH-CAM": 4.41}, {"member": "Zr", "note": "It is (+3/−1) in each method.", "r²SCAN": 4.38, "HSE06": 4.24, "DD-RSH-CAM": 4.57}, {"member": "Nb", "note": "It is (+3/0) in each method.", "r²SCAN": 4.59, "HSE06": 4.44, "DD-RSH-CAM": 4.73}, {"member": "Mo", "note": "It isn't settled in DD-RSH-CAM.", "r²SCAN": 1.85, "HSE06": 2.02}, {"member": "Ru", "r²SCAN": 3.86, "HSE06": 4.15, "DD-RSH-CAM": 4.6}, {"member": "Rh", "note": "It is (+1/−1) in DD-RSH-CAM. It was also given starting structures that our other runs suggested, which other members may have lacked.", "r²SCAN": 3.62, "HSE06": 3.96, "DD-RSH-CAM": 4.07}, {"member": "Pd", "note": "It rests on a trapped carrier's orbital in r²SCAN. It was also given starting structures that our other runs suggested, which other members may have lacked.", "r²SCAN": 4.19, "HSE06": 4.23, "DD-RSH-CAM": 4.34}, {"member": "Ag", "note": "It is (+4/0) in r²SCAN. It is (+3/0) in HSE06. It is (+1/−1) in DD-RSH-CAM. It has no larger supercell.", "r²SCAN": 4.53, "HSE06": 4.19, "DD-RSH-CAM": 4.33}, {"member": "In", "note": "It is (+2/−1) in r²SCAN and DD-RSH-CAM. It is (+2/−2) in HSE06. It rests on a trapped carrier's orbital in r²SCAN.", "r²SCAN": 4.32, "HSE06": 4.09, "DD-RSH-CAM": 4.41}, {"member": "Sn", "note": "It is (+1/−1) in HSE06. It is (+3/0) in DD-RSH-CAM. It isn't settled in r²SCAN.", "HSE06": 4.32, "DD-RSH-CAM": 4.67}, {"member": "Sb", "note": "It rests on a trapped carrier's orbital in r²SCAN. It isn't settled in HSE06.", "r²SCAN": 4.49, "DD-RSH-CAM": 4.91}, {"member": "Ba", "note": "It is (+1/−1) in each method.", "r²SCAN": 3.87, "HSE06": 3.74, "DD-RSH-CAM": 4.04}, {"member": "La", "note": "It is (+2/−1) in r²SCAN. It is (+2/−2) in HSE06 and DD-RSH-CAM. It rests on a trapped carrier's orbital in r²SCAN.", "r²SCAN": 4.08, "HSE06": 3.93, "DD-RSH-CAM": 4.23}, {"member": "Ce", "note": "It is (+1/−1) in each method.", "r²SCAN": 4.24, "HSE06": 4.12, "DD-RSH-CAM": 4.47}, {"member": "Gd", "note": "It is (+2/−1) in r²SCAN. It is (+2/−2) in HSE06 and DD-RSH-CAM. It rests on a trapped carrier's orbital in r²SCAN. Its 4f electrons are held in the core.", "r²SCAN": 4.25, "HSE06": 4.07, "DD-RSH-CAM": 4.38}, {"member": "Er", "note": "It is (+2/−1) in r²SCAN and DD-RSH-CAM. It is (+2/−2) in HSE06. It rests on a trapped carrier's orbital in r²SCAN. Its 4f electrons are held in the core.", "r²SCAN": 4.3, "HSE06": 4.1, "DD-RSH-CAM": 4.41}, {"member": "Hf", "note": "It is (+3/0) in r²SCAN. It is (+1/−1) in HSE06. It is (+3/−1) in DD-RSH-CAM. It rests on a trapped carrier's orbital in r²SCAN.", "r²SCAN": 4.55, "HSE06": 4.32, "DD-RSH-CAM": 4.65}, {"member": "W", "note": "It isn't settled in DD-RSH-CAM.", "r²SCAN": 1.24, "HSE06": 1.2}, {"member": "Re", "r²SCAN": 2.28, "HSE06": 2.31, "DD-RSH-CAM": 2.94}, {"member": "Pt", "r²SCAN": 3.92, "HSE06": 4.09, "DD-RSH-CAM": 4.29}, {"member": "Au", "r²SCAN": 4.47, "HSE06": 4.52, "DD-RSH-CAM": 4.6}, {"member": "Pb", "note": "It is (+3/−1) in each method.", "r²SCAN": 4.31, "HSE06": 4.19, "DD-RSH-CAM": 4.53}, {"member": "Bi", "note": "None is counted, though there may be one, in r²SCAN and HSE06. It isn't settled in DD-RSH-CAM."}], "agreement": {"margin": 0.05, "all methods": {"on_each_member's_sign": {"agree": 37, "disagree": 0}, "on_each_pair's_order": {"agree": 481, "disagree": 74, "too_close_to_tell": 91}}, "HSE06 against r²SCAN": {"on_each_member's_sign": {"agree": 34, "disagree": 0}, "on_each_pair's_order": {"agree": 423, "disagree": 47, "too_close_to_tell": 91}, "mean_difference": -0.0782, "mean_absolute_difference_as_percent_of_the_mean_size": 4.1, "mean_absolute_difference_in_changes_between_members_as_percent_of_their_mean_size": 26.7}, "DD-RSH-CAM against r²SCAN": {"on_each_member's_sign": {"agree": 29, "disagree": 0}, "on_each_pair's_order": {"agree": 301, "disagree": 46, "too_close_to_tell": 59}, "mean_difference": 0.207, "mean_absolute_difference_as_percent_of_the_mean_size": 5.4, "mean_absolute_difference_in_changes_between_members_as_percent_of_their_mean_size": 43.7}}}, {"quantity": "formation energy from the elements at 0 K, with the Fermi level in mid-gap, in eV", "methods_and_checks": ["The guest comes from its element at 0 K, and any atom that it replaces returns to its own, so no compound limits their chemical potentials. The Fermi level is in the middle of HSE06's gap, and each method has its own lowest charge there. The elements have r²SCAN's structures and magnetic orders in each method, but for weak moments and moves worth under 0.05 eV, and any change that r²SCAN found in a larger supercell is added in each. Unless it's noted otherwise, the r²SCAN and rev-vdW-DF2 values are VASP's, shifted by our DFT code's difference from it on single points in r²SCAN. The HSE06 value comes from the same code and supercells as its levels, with no dispersion forces. The rev-vdW-DF2 value comes from single points in VASP on r²SCAN's structures and spins, at each charge within 0.5 eV of the lowest in r²SCAN. HSE06's and rev-vdW-DF2's formation energies haven't been checked against measurements."], "members": [{"member": "Be", "note": "HSE06's value rests on elemental Ta, and a hybrid is poorly suited to a metal with partly filled d bands.", "r²SCAN": 6.39, "HSE06": 6.45, "rev-vdW-DF2": 5.93}, {"member": "B", "note": "HSE06's value rests on elemental Ta, and a hybrid is poorly suited to a metal with partly filled d bands.", "r²SCAN": 5.67, "HSE06": 5.57, "rev-vdW-DF2": 5.31}, {"member": "C", "note": "HSE06's value rests on elemental Ta, and a hybrid is poorly suited to a metal with partly filled d bands.", "r²SCAN": 8.21, "HSE06": 7.88, "rev-vdW-DF2": 7.72}, {"member": "Na", "note": "HSE06's value rests on elemental Ta, and a hybrid is poorly suited to a metal with partly filled d bands.", "r²SCAN": 8.98, "HSE06": 9.18, "rev-vdW-DF2": 8.65}, {"member": "Mg", "note": "HSE06's value rests on elemental Ta, and a hybrid is poorly suited to a metal with partly filled d bands.", "r²SCAN": 4.9, "HSE06": 5.14, "rev-vdW-DF2": 4.54}, {"member": "Al", "note": "HSE06's value rests on elemental Ta, and a hybrid is poorly suited to a metal with partly filled d bands.", "r²SCAN": 2.81, "HSE06": 2.99, "rev-vdW-DF2": 2.49}, {"member": "Si", "note": "HSE06's value rests on elemental Ta, and a hybrid is poorly suited to a metal with partly filled d bands.", "r²SCAN": 3.23, "HSE06": 3.22, "rev-vdW-DF2": 2.82}, {"member": "P", "note": "HSE06's value rests on elemental Ta, and a hybrid is poorly suited to a metal with partly filled d bands.", "r²SCAN": 4.96, "HSE06": 4.68, "rev-vdW-DF2": 4.92}, {"member": "Ca", "note": "HSE06's value rests on elemental Ta, and a hybrid is poorly suited to a metal with partly filled d bands.", "r²SCAN": 4.75, "HSE06": 4.96, "rev-vdW-DF2": 4.36}, {"member": "Sc", "note": "HSE06's value rests on elemental Sc and Ta, and a hybrid is poorly suited to a metal with partly filled d bands.", "r²SCAN": 1.17, "HSE06": 1.12, "rev-vdW-DF2": 1.02}, {"member": "Ti", "note": "HSE06's value rests on elemental Ta and Ti, and a hybrid is poorly suited to a metal with partly filled d bands.", "r²SCAN": 0.86, "HSE06": 0.82, "rev-vdW-DF2": 0.74}, {"member": "V", "note": "HSE06's value rests on elemental Ta and V, and a hybrid is poorly suited to a metal with partly filled d bands.", "r²SCAN": 2.62, "HSE06": 2.69, "rev-vdW-DF2": 2.38}, {"member": "Mn", "note": "HSE06's value rests on elemental Mn and Ta, and a hybrid is poorly suited to a magnetic metal.", "r²SCAN": 5.19, "HSE06": 5.55, "rev-vdW-DF2": 5.16}, {"member": "Fe", "note": "HSE06's value rests on elemental Fe and Ta, and a hybrid is poorly suited to a magnetic metal. It has no larger supercell.", "r²SCAN": 6.87, "HSE06": 6.32, "rev-vdW-DF2": 7.14}, {"member": "Co", "note": "HSE06's value rests on elemental Co and Ta, and a hybrid is poorly suited to a magnetic metal. It has no larger supercell. It was also given starting structures that our other runs suggested, which other members may have lacked.", "r²SCAN": 8.33, "HSE06": 7.72, "rev-vdW-DF2": 8.15}, {"member": "Ni", "note": "The charge in mid-gap is −3 in r²SCAN, −3 in HSE06, −2 in rev-vdW-DF2. HSE06's value rests on elemental Ni and Ta, and a hybrid is poorly suited to a magnetic metal.", "r²SCAN": 8.68, "HSE06": 8.03, "rev-vdW-DF2": 9.0}, {"member": "Cu", "note": "The charge in mid-gap is −2 in r²SCAN, −3 in HSE06, −2 in rev-vdW-DF2. HSE06's value rests on elemental Ta, and a hybrid is poorly suited to a metal with partly filled d bands. HSE06 isn't given the part of the larger supercell's change that it has already gained. It was also given starting structures that our other runs suggested, which other members may have lacked.", "r²SCAN": 10.09, "HSE06": 9.98, "rev-vdW-DF2": 9.9}, {"member": "Zn", "note": "HSE06's value rests on elemental Ta, and a hybrid is poorly suited to a metal with partly filled d bands.", "r²SCAN": 8.01, "HSE06": 8.14, "rev-vdW-DF2": 7.74}, {"member": "Ga", "note": "HSE06's value rests on elemental Ta, and a hybrid is poorly suited to a metal with partly filled d bands. It was also given starting structures that our other runs suggested, which other members may have lacked.", "r²SCAN": 5.83, "HSE06": 5.93, "rev-vdW-DF2": 5.56}, {"member": "Ge", "note": "HSE06's value rests on elemental Ta, and a hybrid is poorly suited to a metal with partly filled d bands.", "r²SCAN": 5.83, "HSE06": 5.81, "rev-vdW-DF2": 5.5}, {"member": "As", "note": "HSE06's value rests on elemental Ta, and a hybrid is poorly suited to a metal with partly filled d bands.", "r²SCAN": 7.05, "HSE06": 6.91, "rev-vdW-DF2": 6.64}, {"member": "Sr", "note": "HSE06's value rests on elemental Ta, and a hybrid is poorly suited to a metal with partly filled d bands.", "r²SCAN": 5.91, "HSE06": 6.1, "rev-vdW-DF2": 5.54}, {"member": "Y", "note": "HSE06's value rests on elemental Ta and Y, and a hybrid is poorly suited to a metal with partly filled d bands.", "r²SCAN": 1.55, "HSE06": 1.6, "rev-vdW-DF2": 1.43}, {"member": "Zr", "note": "HSE06's value rests on elemental Ta and Zr, and a hybrid is poorly suited to a metal with partly filled d bands.", "r²SCAN": -0.1, "HSE06": -0.11, "rev-vdW-DF2": -0.11}, {"member": "Nb", "note": "HSE06's value rests on elemental Nb and Ta, and a hybrid is poorly suited to a metal with partly filled d bands.", "r²SCAN": 0.77, "HSE06": 0.75, "rev-vdW-DF2": 0.7}, {"member": "Mo", "r²SCAN": 3.32, "rev-vdW-DF2": 3.04}, {"member": "Ru", "note": "HSE06's value rests on elemental Ru and Ta, and a hybrid is poorly suited to a metal with partly filled d bands.", "r²SCAN": 7.7, "HSE06": 7.75, "rev-vdW-DF2": 7.62}, {"member": "Rh", "note": "HSE06's value rests on elemental Rh and Ta, and a hybrid is poorly suited to a metal with partly filled d bands. It was also given starting structures that our other runs suggested, which other members may have lacked.", "r²SCAN": 8.98, "HSE06": 8.59, "rev-vdW-DF2": 8.73}, {"member": "Pd", "note": "HSE06's value rests on elemental Pd and Ta, and a hybrid is poorly suited to a metal with partly filled d bands. It was also given starting structures that our other runs suggested, which other members may have lacked.", "r²SCAN": 10.12, "HSE06": 10.24, "rev-vdW-DF2": 9.62}, {"member": "Ag", "note": "The charge in mid-gap is −2 in r²SCAN, −3 in HSE06, −2 in rev-vdW-DF2. HSE06's value rests on elemental Ta, and a hybrid is poorly suited to a metal with partly filled d bands. It has no larger supercell.", "r²SCAN": 12.08, "HSE06": 12.44, "rev-vdW-DF2": 11.64}, {"member": "In", "note": "HSE06's value rests on elemental Ta, and a hybrid is poorly suited to a metal with partly filled d bands.", "r²SCAN": 6.44, "HSE06": 6.71, "rev-vdW-DF2": 6.43}, {"member": "Sn", "note": "HSE06's value rests on elemental Ta, and a hybrid is poorly suited to a metal with partly filled d bands.", "r²SCAN": 5.43, "HSE06": 5.57, "rev-vdW-DF2": 5.29}, {"member": "Sb", "note": "HSE06's value rests on elemental Ta, and a hybrid is poorly suited to a metal with partly filled d bands.", "r²SCAN": 5.56, "HSE06": 5.58, "rev-vdW-DF2": 5.54}, {"member": "Ba", "note": "HSE06's value rests on elemental Ta, and a hybrid is poorly suited to a metal with partly filled d bands.", "r²SCAN": 7.37, "HSE06": 7.57, "rev-vdW-DF2": 6.89}, {"member": "La", "note": "HSE06's value rests on elemental La and Ta, and a hybrid is poorly suited to a metal with partly filled d bands.", "r²SCAN": 2.92, "HSE06": 2.94, "rev-vdW-DF2": 2.77}, {"member": "Ce", "note": "HSE06's value rests on elemental Ce and Ta, and a hybrid is poorly suited to a metal with partly filled d bands.", "r²SCAN": 1.07, "HSE06": 0.58, "rev-vdW-DF2": 1.08}, {"member": "Gd", "note": "HSE06's value rests on elemental Ta, and a hybrid is poorly suited to a metal with partly filled d bands. The shift of VASP's values is 0.37 eV upwards. The 4f electrons of Gd are held in the core, in the metal too, which may move all these values alike by some tenths of an eV. Its 4f electrons are held in the core.", "r²SCAN": 2.09, "HSE06": 2.21, "rev-vdW-DF2": 2.05}, {"member": "Er", "note": "HSE06's value rests on elemental Ta, and a hybrid is poorly suited to a metal with partly filled d bands. The shift of VASP's values is 0.47 eV upwards. The 4f electrons of Er are held in the core, in the metal too, which may move all these values alike by some tenths of an eV. Its 4f electrons are held in the core.", "r²SCAN": 1.62, "HSE06": 1.78, "rev-vdW-DF2": 1.61}, {"member": "Hf", "note": "HSE06's value rests on elemental Hf and Ta, and a hybrid is poorly suited to a metal with partly filled d bands. The shift of VASP's values is 0.36 eV upwards.", "r²SCAN": -0.36, "HSE06": -0.31, "rev-vdW-DF2": -0.3}, {"member": "W", "note": "HSE06's value rests on elemental Ta and W, and a hybrid is poorly suited to a metal with partly filled d bands. The shift of VASP's values is 0.29 eV downwards.", "r²SCAN": 2.18, "HSE06": 2.34, "rev-vdW-DF2": 1.97}, {"member": "Re", "note": "HSE06's value rests on elemental Re and Ta, and a hybrid is poorly suited to a metal with partly filled d bands. The shift of VASP's values is 0.57 eV downwards.", "r²SCAN": 4.98, "HSE06": 5.31, "rev-vdW-DF2": 4.59}, {"member": "Pt", "note": "HSE06's value rests on elemental Pt and Ta, and a hybrid is poorly suited to a metal with partly filled d bands.", "r²SCAN": 9.5, "HSE06": 9.4, "rev-vdW-DF2": 9.09}, {"member": "Au", "note": "The charge in mid-gap is 0 in r²SCAN, −2 in HSE06, 0 in rev-vdW-DF2. HSE06's value rests on elemental Ta, and a hybrid is poorly suited to a metal with partly filled d bands.", "r²SCAN": 12.3, "HSE06": 12.71, "rev-vdW-DF2": 11.62}, {"member": "Pb", "note": "HSE06's value rests on elemental Ta, and a hybrid is poorly suited to a metal with partly filled d bands.", "r²SCAN": 8.42, "HSE06": 8.63, "rev-vdW-DF2": 8.18}, {"member": "Bi", "note": "HSE06's value rests on elemental Ta, and a hybrid is poorly suited to a metal with partly filled d bands.", "r²SCAN": 8.29, "HSE06": 8.44, "rev-vdW-DF2": 7.95}], "agreement": {"margin": 0.1, "all methods": {"on_each_member's_sign": {"agree": 44, "disagree": 0, "too_close_to_tell": 1}, "on_each_pair's_order": {"agree": 942, "disagree": 20, "too_close_to_tell": 28}}, "rev-vdW-DF2 against r²SCAN": {"on_each_member's_sign": {"agree": 44, "disagree": 0, "too_close_to_tell": 1}, "on_each_pair's_order": {"agree": 959, "disagree": 5, "too_close_to_tell": 26}, "mean_difference": -0.221, "mean_absolute_difference_as_percent_of_the_mean_size": 4.5, "mean_absolute_difference_in_changes_between_members_as_percent_of_their_mean_size": 6.1}, "HSE06 against r²SCAN": {"on_each_member's_sign": {"agree": 43, "disagree": 0, "too_close_to_tell": 1}, "on_each_pair's_order": {"agree": 910, "disagree": 11, "too_close_to_tell": 25}, "mean_difference": 0.015, "mean_absolute_difference_as_percent_of_the_mean_size": 3.4, "mean_absolute_difference_in_changes_between_members_as_percent_of_their_mean_size": 7.3}}}, {"quantity": "its charge with the Fermi level in mid-gap", "methods_and_checks": ["Each member is one guest atom in a supercell at one k-point, corrected for the cell's size, and usually by a larger cell in r²SCAN, which in narrow gaps has four. With VASP its structures were searched for in PBEsol and relaxed in r²SCAN, with rVV10 where that is named. The hybrids HSE06 and DD-RSH-CAM, in our DFT code, start mainly from those and from each other's, and r²SCAN's levels are set against HSE06's band edges, so the three aren't independent. Spin–orbit coupling is left out. Where an element has several sites, members may be on different ones. A value that isn't settled is left out, and the members' own records have further doubts. On 104 measured levels r²SCAN was 14% of the gap off on average, which passed our mark. It missed on 3d metals on a site and in Ge. On 105 measured levels HSE06 was 13% of the gap off on average, which passed our mark. It missed on 3d metals on a site, on interstitials and in Ge. On 98 measured levels DD-RSH-CAM was 16% of the gap off on average, which passed our mark. It missed on 3d metals on a site, on interstitials, in Ge, on single acceptors, on interstitial hydrogen and on 3d metals. The tests of the method as it's run here weren't blind: the calculation, and our rules for which values count, were refined after results on those cases had been seen, though nothing was fitted to them. In earlier blind tests against measurement, all three passed our mark on hydrogen and missed it on single donors, and r²SCAN passed it on 3d metals and missed it on single acceptors. In the tallies, a charge of 0 or two equal charges count as too close to tell."], "members": [{"member": "Be", "r²SCAN": -3.0, "HSE06": -3.0}, {"member": "B", "r²SCAN": -2.0, "HSE06": -2.0}, {"member": "C", "r²SCAN": -1.0, "HSE06": -1.0, "DD-RSH-CAM": -1.0}, {"member": "Na", "r²SCAN": -4.0, "HSE06": -4.0}, {"member": "Mg", "r²SCAN": -3.0, "HSE06": -3.0}, {"member": "Al", "r²SCAN": -2.0, "HSE06": -2.0}, {"member": "Si", "r²SCAN": -1.0, "HSE06": -1.0, "DD-RSH-CAM": -1.0}, {"member": "P", "r²SCAN": 0.0, "HSE06": 0.0, "DD-RSH-CAM": 0.0}, {"member": "Ca", "r²SCAN": -3.0, "HSE06": -3.0}, {"member": "Sc", "r²SCAN": -2.0, "HSE06": -2.0, "DD-RSH-CAM": -2.0}, {"member": "Ti", "r²SCAN": -1.0, "HSE06": -1.0, "DD-RSH-CAM": -1.0}, {"member": "V", "r²SCAN": 0.0, "HSE06": 0.0}, {"member": "Mn", "r²SCAN": -1.0, "HSE06": -1.0}, {"member": "Fe", "note": "It has no larger supercell.", "r²SCAN": -2.0, "HSE06": -2.0, "DD-RSH-CAM": -2.0}, {"member": "Co", "note": "It has no larger supercell. It was also given starting structures that our other runs suggested, which other members may have lacked.", "r²SCAN": -2.0, "HSE06": -2.0}, {"member": "Ni", "r²SCAN": -3.0, "HSE06": -3.0}, {"member": "Cu", "note": "HSE06 isn't given the part of the larger supercell's change that it has already gained. It was also given starting structures that our other runs suggested, which other members may have lacked.", "r²SCAN": -2.0, "HSE06": -3.0, "DD-RSH-CAM": -3.0}, {"member": "Zn", "r²SCAN": -3.0, "HSE06": -3.0}, {"member": "Ga", "note": "It was also given starting structures that our other runs suggested, which other members may have lacked.", "r²SCAN": -2.0, "HSE06": -2.0, "DD-RSH-CAM": -2.0}, {"member": "Ge", "r²SCAN": -1.0, "HSE06": -1.0, "DD-RSH-CAM": -1.0}, {"member": "As", "r²SCAN": 0.0, "HSE06": 0.0, "DD-RSH-CAM": 0.0}, {"member": "Sr", "r²SCAN": -3.0, "HSE06": -3.0, "DD-RSH-CAM": -3.0}, {"member": "Y", "r²SCAN": -2.0, "HSE06": -2.0, "DD-RSH-CAM": -2.0}, {"member": "Zr", "r²SCAN": -1.0, "HSE06": -1.0, "DD-RSH-CAM": -1.0}, {"member": "Nb", "r²SCAN": 0.0, "HSE06": 0.0, "DD-RSH-CAM": 0.0}, {"member": "Mo", "r²SCAN": 1.0}, {"member": "Ru", "r²SCAN": 0.0, "HSE06": 0.0, "DD-RSH-CAM": 0.0}, {"member": "Rh", "note": "It was also given starting structures that our other runs suggested, which other members may have lacked.", "r²SCAN": -2.0, "HSE06": -2.0, "DD-RSH-CAM": -2.0}, {"member": "Pd", "note": "It was also given starting structures that our other runs suggested, which other members may have lacked.", "r²SCAN": -1.0, "HSE06": -1.0, "DD-RSH-CAM": -1.0}, {"member": "Ag", "note": "It has no larger supercell.", "r²SCAN": -2.0, "HSE06": -3.0, "DD-RSH-CAM": -3.0}, {"member": "In", "r²SCAN": -2.0, "HSE06": -2.0, "DD-RSH-CAM": -2.0}, {"member": "Sn", "r²SCAN": -1.0, "HSE06": -1.0, "DD-RSH-CAM": -1.0}, {"member": "Sb", "r²SCAN": 0.0, "HSE06": 0.0, "DD-RSH-CAM": 0.0}, {"member": "Ba", "r²SCAN": -3.0, "HSE06": -3.0, "DD-RSH-CAM": -3.0}, {"member": "La", "r²SCAN": -2.0, "HSE06": -2.0, "DD-RSH-CAM": -2.0}, {"member": "Ce", "r²SCAN": -1.0, "HSE06": -1.0, "DD-RSH-CAM": -1.0}, {"member": "Gd", "note": "Its 4f electrons are held in the core.", "r²SCAN": -2.0, "HSE06": -2.0, "DD-RSH-CAM": -2.0}, {"member": "Er", "note": "Its 4f electrons are held in the core.", "r²SCAN": -2.0, "HSE06": -2.0, "DD-RSH-CAM": -2.0}, {"member": "Hf", "r²SCAN": -1.0, "HSE06": -1.0, "DD-RSH-CAM": -1.0}, {"member": "W", "r²SCAN": 1.0, "HSE06": 1.0}, {"member": "Re", "r²SCAN": 2.0, "HSE06": 2.0}, {"member": "Pt", "r²SCAN": -1.0, "HSE06": -1.0, "DD-RSH-CAM": -1.0}, {"member": "Au", "r²SCAN": 0.0, "HSE06": -2.0, "DD-RSH-CAM": -2.0}, {"member": "Pb", "r²SCAN": -1.0, "HSE06": -1.0, "DD-RSH-CAM": -1.0}, {"member": "Bi", "r²SCAN": 0.0, "HSE06": 0.0}], "agreement": {"all methods": {"on_each_member's_sign": {"agree": 36, "disagree": 0, "too_close_to_tell": 8}, "on_each_pair's_order": {"agree": 702, "disagree": 12, "too_close_to_tell": 232}}, "HSE06 against r²SCAN": {"on_each_member's_sign": {"agree": 36, "disagree": 0, "too_close_to_tell": 8}, "on_each_pair's_order": {"agree": 702, "disagree": 12, "too_close_to_tell": 232}, "mean_difference": -0.0909, "mean_absolute_difference_as_percent_of_the_mean_size": 5.9, "mean_absolute_difference_in_changes_between_members_as_percent_of_their_mean_size": 12.9}, "DD-RSH-CAM against r²SCAN": {"on_each_member's_sign": {"agree": 24, "disagree": 0, "too_close_to_tell": 6}, "on_each_pair's_order": {"agree": 285, "disagree": 11, "too_close_to_tell": 139}, "mean_difference": -0.133, "mean_absolute_difference_as_percent_of_the_mean_size": 10.3, "mean_absolute_difference_in_changes_between_members_as_percent_of_their_mean_size": 26.1}}}, {"quantity": "the distance from the guest to its nearest atom at that charge, in Å", "methods_and_checks": ["It is VASP's, in the first supercell, after a search in PBEsol, and wasn't checked against measurement. Each functional relaxes from the last one's structure, and stops once it's predicted to gain under 8 meV more (16 in r²SCAN, after its first step), so distances may be a few hundredths of an Å off its own minimum, or still the last one's."], "members": [{"member": "Be", "r²SCAN": 1.58}, {"member": "B", "r²SCAN": 1.4}, {"member": "C", "r²SCAN": 1.3}, {"member": "Na", "r²SCAN": 2.17}, {"member": "Mg", "r²SCAN": 2.04}, {"member": "Al", "r²SCAN": 1.89}, {"member": "Si", "r²SCAN": 1.78}, {"member": "P", "r²SCAN": 1.54}, {"member": "Ca", "r²SCAN": 2.18}, {"member": "Sc", "r²SCAN": 2.04}, {"member": "Ti", "r²SCAN": 1.87}, {"member": "V", "r²SCAN": 1.75}, {"member": "Mn", "r²SCAN": 1.87}, {"member": "Fe", "note": "It has no larger supercell.", "r²SCAN": 1.94}, {"member": "Co", "note": "It has no larger supercell. It was also given starting structures that our other runs suggested, which other members may have lacked.", "r²SCAN": 1.92}, {"member": "Ni", "r²SCAN": 2.03}, {"member": "Cu", "note": "HSE06 isn't given the part of the larger supercell's change that it has already gained. It was also given starting structures that our other runs suggested, which other members may have lacked.", "r²SCAN": 1.98}, {"member": "Zn", "r²SCAN": 2.01}, {"member": "Ga", "note": "It was also given starting structures that our other runs suggested, which other members may have lacked.", "r²SCAN": 1.94}, {"member": "Ge", "r²SCAN": 1.87}, {"member": "As", "r²SCAN": 1.81}, {"member": "Sr", "r²SCAN": 2.27}, {"member": "Y", "r²SCAN": 2.15}, {"member": "Zr", "r²SCAN": 2.02}, {"member": "Nb", "r²SCAN": 1.91}, {"member": "Mo", "r²SCAN": 1.81}, {"member": "Ru", "r²SCAN": 1.9}, {"member": "Rh", "note": "It was also given starting structures that our other runs suggested, which other members may have lacked.", "r²SCAN": 2.02}, {"member": "Pd", "note": "It was also given starting structures that our other runs suggested, which other members may have lacked.", "r²SCAN": 2.0}, {"member": "Ag", "note": "It has no larger supercell.", "r²SCAN": 2.1}, {"member": "In", "r²SCAN": 2.07}, {"member": "Sn", "r²SCAN": 2.01}, {"member": "Sb", "r²SCAN": 1.95}, {"member": "Ba", "r²SCAN": 2.36}, {"member": "La", "r²SCAN": 2.24}, {"member": "Ce", "r²SCAN": 2.14}, {"member": "Gd", "note": "Its 4f electrons are held in the core.", "r²SCAN": 2.16}, {"member": "Er", "note": "Its 4f electrons are held in the core.", "r²SCAN": 2.12}, {"member": "Hf", "r²SCAN": 2.0}, {"member": "W", "r²SCAN": 1.84}, {"member": "Re", "r²SCAN": 1.81}, {"member": "Pt", "r²SCAN": 2.01}, {"member": "Au", "r²SCAN": 2.0}, {"member": "Pb", "r²SCAN": 2.08}, {"member": "Bi", "r²SCAN": 2.05}]}, {"quantity": "the acceptor level, at which it turns negative, in eV above the valence-band top", "methods_and_checks": ["Each member is one guest atom in a supercell at one k-point, corrected for the cell's size, and usually by a larger cell in r²SCAN, which in narrow gaps has four. With VASP its structures were searched for in PBEsol and relaxed in r²SCAN, with rVV10 where that is named. The hybrids HSE06 and DD-RSH-CAM, in our DFT code, start mainly from those and from each other's, and r²SCAN's levels are set against HSE06's band edges, so the three aren't independent. Spin–orbit coupling is left out. Where an element has several sites, members may be on different ones. A value that isn't settled is left out, and the members' own records have further doubts. On 104 measured levels r²SCAN was 14% of the gap off on average, which passed our mark. It missed on 3d metals on a site and in Ge. On 105 measured levels HSE06 was 13% of the gap off on average, which passed our mark. It missed on 3d metals on a site, on interstitials and in Ge. On 98 measured levels DD-RSH-CAM was 16% of the gap off on average, which passed our mark. It missed on 3d metals on a site, on interstitials, in Ge, on single acceptors, on interstitial hydrogen and on 3d metals. The tests of the method as it's run here weren't blind: the calculation, and our rules for which values count, were refined after results on those cases had been seen, though nothing was fitted to them. In earlier blind tests against measurement, all three passed our mark on hydrogen and missed it on single donors, and r²SCAN passed it on 3d metals and missed it on single acceptors. A level in the gap is never negative, so the tally of signs says nothing here."], "members": [{"member": "C", "note": "It is (+3/−1) in each method.", "r²SCAN": 1.69, "HSE06": 1.81, "DD-RSH-CAM": 2.61}, {"member": "Na", "note": "It is (0/−4) in each method.", "r²SCAN": 1.82, "HSE06": 1.94, "DD-RSH-CAM": 2.76}, {"member": "Si", "note": "It is (+3/−1) in r²SCAN and HSE06. It is (+2/−1) in DD-RSH-CAM.", "r²SCAN": 1.45, "HSE06": 1.61, "DD-RSH-CAM": 2.54}, {"member": "P", "note": "It is (0/−2) in each method.", "r²SCAN": 4.37, "HSE06": 4.42, "DD-RSH-CAM": 5.25}, {"member": "Ca", "note": "It is (+1/−2) in r²SCAN and DD-RSH-CAM. It is (+1/−3) in HSE06. It rests on a trapped carrier's orbital in r²SCAN.", "r²SCAN": 1.41, "HSE06": 1.6, "DD-RSH-CAM": 2.41}, {"member": "V", "note": "It isn't settled in DD-RSH-CAM.", "r²SCAN": 3.32, "HSE06": 2.93}, {"member": "Mn", "note": "It isn't settled in DD-RSH-CAM.", "r²SCAN": 1.28, "HSE06": 1.2}, {"member": "Fe", "note": "It is (0/−2) in each method. It has no larger supercell.", "r²SCAN": 2.1, "HSE06": 1.52, "DD-RSH-CAM": 2.22}, {"member": "Co", "note": "It is (+4/−2) in HSE06. It isn't settled in DD-RSH-CAM. It has no larger supercell. It was also given starting structures that our other runs suggested, which other members may have lacked.", "r²SCAN": 1.61, "HSE06": 1.46}, {"member": "Ni", "note": "It is (+1/−1) in r²SCAN and HSE06. It isn't settled in DD-RSH-CAM.", "r²SCAN": 1.33, "HSE06": 1.53}, {"member": "Cu", "note": "It is (+1/−2) in r²SCAN and HSE06. It is (+2/−2) in DD-RSH-CAM. HSE06 isn't given the part of the larger supercell's change that it has already gained. It was also given starting structures that our other runs suggested, which other members may have lacked.", "r²SCAN": 1.43, "HSE06": 1.59, "DD-RSH-CAM": 2.42}, {"member": "Ga", "note": "It is (+2/−2) in each method. It was also given starting structures that our other runs suggested, which other members may have lacked.", "r²SCAN": 1.35, "HSE06": 1.52, "DD-RSH-CAM": 2.35}, {"member": "Ge", "note": "It is (+3/−1) in r²SCAN. It isn't settled in HSE06 and DD-RSH-CAM.", "r²SCAN": 1.13}, {"member": "As", "note": "It is (0/−2) in each method.", "r²SCAN": 3.77, "HSE06": 3.78, "DD-RSH-CAM": 4.58}, {"member": "Sr", "note": "It is (+1/−3) in HSE06 and DD-RSH-CAM. It isn't settled in r²SCAN.", "HSE06": 1.77, "DD-RSH-CAM": 2.59}, {"member": "Y", "note": "It is (+2/−1) in r²SCAN and DD-RSH-CAM. It is (+2/−2) in HSE06. It rests on a trapped carrier's orbital in r²SCAN.", "r²SCAN": 1.15, "HSE06": 1.33, "DD-RSH-CAM": 2.13}, {"member": "Zr", "note": "It is (+3/−1) in each method.", "r²SCAN": 1.06, "HSE06": 1.19, "DD-RSH-CAM": 1.97}, {"member": "Nb", "r²SCAN": 4.87, "HSE06": 4.86, "DD-RSH-CAM": 5.51}, {"member": "Mo", "note": "It isn't settled in DD-RSH-CAM.", "r²SCAN": 3.83, "HSE06": 3.71}, {"member": "Ru", "r²SCAN": 3.1, "HSE06": 2.8, "DD-RSH-CAM": 3.4}, {"member": "Rh", "note": "It is (+1/−1) in DD-RSH-CAM. It was also given starting structures that our other runs suggested, which other members may have lacked.", "r²SCAN": 2.14, "HSE06": 1.84, "DD-RSH-CAM": 2.47}, {"member": "Pd", "note": "It rests on a trapped carrier's orbital in r²SCAN. It was also given starting structures that our other runs suggested, which other members may have lacked.", "r²SCAN": 1.35, "HSE06": 1.23, "DD-RSH-CAM": 2.23}, {"member": "Ag", "note": "It is (+1/−1) in DD-RSH-CAM. It has no larger supercell.", "r²SCAN": 1.88, "HSE06": 1.63, "DD-RSH-CAM": 2.21}, {"member": "In", "note": "It is (+2/−1) in r²SCAN and DD-RSH-CAM. It is (+2/−2) in HSE06. It rests on a trapped carrier's orbital in r²SCAN.", "r²SCAN": 1.12, "HSE06": 1.34, "DD-RSH-CAM": 2.13}, {"member": "Sn", "note": "It is (+1/−1) in HSE06. It rests on a trapped carrier's orbital in r²SCAN.", "r²SCAN": 1.2, "HSE06": 1.11, "DD-RSH-CAM": 1.92}, {"member": "Sb", "note": "It is (0/−2) in each method.", "r²SCAN": 4.46, "HSE06": 4.52, "DD-RSH-CAM": 5.42}, {"member": "Ba", "note": "It is (+1/−1) in each method.", "r²SCAN": 1.57, "HSE06": 1.69, "DD-RSH-CAM": 2.5}, {"member": "La", "note": "It is (+2/−1) in r²SCAN. It is (+2/−2) in HSE06 and DD-RSH-CAM. It rests on a trapped carrier's orbital in r²SCAN.", "r²SCAN": 1.35, "HSE06": 1.5, "DD-RSH-CAM": 2.31}, {"member": "Ce", "note": "It is (+1/−1) in each method.", "r²SCAN": 1.2, "HSE06": 1.3, "DD-RSH-CAM": 2.07}, {"member": "Gd", "note": "It is (+2/−1) in r²SCAN. It is (+2/−2) in HSE06 and DD-RSH-CAM. It rests on a trapped carrier's orbital in r²SCAN. Its 4f electrons are held in the core.", "r²SCAN": 1.18, "HSE06": 1.36, "DD-RSH-CAM": 2.16}, {"member": "Er", "note": "It is (+2/−1) in r²SCAN and DD-RSH-CAM. It is (+2/−2) in HSE06. It rests on a trapped carrier's orbital in r²SCAN. Its 4f electrons are held in the core.", "r²SCAN": 1.14, "HSE06": 1.32, "DD-RSH-CAM": 2.13}, {"member": "Hf", "note": "It is (+1/−1) in HSE06. It is (+3/−1) in DD-RSH-CAM. It rests on a trapped carrier's orbital in r²SCAN.", "r²SCAN": 1.08, "HSE06": 1.11, "DD-RSH-CAM": 1.89}, {"member": "W", "note": "It isn't settled in DD-RSH-CAM.", "r²SCAN": 4.44, "HSE06": 4.5}, {"member": "Re", "r²SCAN": 3.38, "HSE06": 3.38, "DD-RSH-CAM": 3.84}, {"member": "Pt", "r²SCAN": 1.81, "HSE06": 1.52, "DD-RSH-CAM": 2.37}, {"member": "Au", "r²SCAN": 2.73, "HSE06": 2.65, "DD-RSH-CAM": 3.19}, {"member": "Pb", "note": "It is (+3/−1) in each method.", "r²SCAN": 1.12, "HSE06": 1.24, "DD-RSH-CAM": 2.02}, {"member": "Bi", "note": "It is (0/−2) in each method.", "r²SCAN": 2.93, "HSE06": 3.03, "DD-RSH-CAM": 3.86}], "agreement": {"margin": 0.05, "all methods": {"on_each_member's_sign": {"agree": 37, "disagree": 0}, "on_each_pair's_order": {"agree": 555, "disagree": 52, "too_close_to_tell": 53}}, "HSE06 against r²SCAN": {"on_each_member's_sign": {"agree": 36, "disagree": 0}, "on_each_pair's_order": {"agree": 540, "disagree": 38, "too_close_to_tell": 52}, "mean_difference": 0.00139, "mean_absolute_difference_as_percent_of_the_mean_size": 7.2, "mean_absolute_difference_in_changes_between_members_as_percent_of_their_mean_size": 16.7}, "DD-RSH-CAM against r²SCAN": {"on_each_member's_sign": {"agree": 30, "disagree": 0}, "on_each_pair's_order": {"agree": 365, "disagree": 30, "too_close_to_tell": 40}, "mean_difference": 0.789, "mean_absolute_difference_as_percent_of_the_mean_size": 38.7, "mean_absolute_difference_in_changes_between_members_as_percent_of_their_mean_size": 23.4}}}]}